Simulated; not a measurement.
{"formula": "Rb2CdU2Se6", "space_group": "C2/m", "property": "plasma frequency and Fermi velocity", "method": {"name": "r²SCAN+rVV10", "program": "The DFT code and BoltzTraP2 26.3.1", "known_error": "In our tests on 28 metals, its plasma frequencies missed the measured ones by 13% in the median and were mostly too high, most of all in the magnets Fe and FeSn, at 1.7 and 2.6 times the measured."}, "notes": ["BoltzTraP2 interpolated the bands from 3525 irreducible k-points. The sums over the Fermi surface are at 300 K, without spin–orbit coupling. The plasma frequency is Drude's, unscreened. All electrons are taken to have one mean free path λ, which isn't calculated. Correlations that make electrons heavier are left out.", "In reality an actinide's 5f bands are much changed by spin–orbit coupling and by correlation, which are left out, so these figures are only a rough guide wherever those bands reach the Fermi level.", "These are the figures of the magnetic order that is given, and can change much with that order.", "The remaining notes are on the crystal's structure and ground state.", "A partly filled 5f shell has several states in r²SCAN, and a calculation can end in one that is up to 0.1 eV per atom above the lowest, with another gap and another ranking of the magnetic orders.", "The ground state's moments on uranium are the spins alone, without the orbital moments that spin–orbit coupling brings. The real moments on uranium, and their order, may be quite different, or they may vanish.", "r²SCAN puts the filled 5f levels of uranium too high and the empty ones too low, which can close a gap, and then makes its magnetic order unreliable.", "The ground state's two gaps alone don't show whether spin–orbit coupling has inverted the bands.", "r²SCAN+rVV10 can give a metal moments that are too large, or that the real one lacks, and can choose the wrong order."], "caution": "Some of these results are doubtful; see the notes after them.", "values": {"plasma_frequency_eV": 0.35, "rms_fermi_velocity_1e5_m_per_s": 0.94, "resistivity_times_mean_free_path_1e-16_ohm_m2": 418, "lowest_plasma_frequency_eV": 0.02, "highest_plasma_frequency_eV": 0.5, "resistivity_times_mean_free_path_along_best_axis_1e-16_ohm_m2": 210, "resistivity_times_mean_free_path_along_worst_axis_1e-16_ohm_m2": null, "spin_polarisation_of_current_percent": 100}, "structure": {"cell": {"a": 7.123, "b": 12.393, "c": 8.413, "beta": 105.8}, "sites": [["Rb", "4g", 0, 0.1621, 0], ["Cd", "2c", 0, 0, 0.5], ["U", "4h", 0, 0.3336, 0.5], ["Se", "4i", 0.276, 0, 0.3058], ["Se", "8j", 0.2339, 0.1708, 0.6958]], "relaxed_in": "r²SCAN+rVV10", "starting_structure": "a calculated one from the Alexandria database"}, "ground_state": {"method": "r²SCAN+rVV10", "program": "dft", "energy_above_hull_meV_per_atom": 26, "magnetic_order": "ferromagnetic", "kind_of_order_is_decided_in_this_method": false}, "notes_on_the_results": {"notes": ["The plasma frequency is 0.50 eV along a, 0.35 along b and 0.02 normal to the ab plane, with a root mean square of 0.35.", "The resistivity times λ is 210 × 10⁻¹⁶ Ω m² along a, 418 along b and 50000 normal to the ab plane, with a harmonic mean of 418. A product of over 999 isn't given as a value, since it is only rough, and the k-mesh's noise can make it far too low.", "The mean plasma frequency is 0.35 eV for the majority spin and 0.00 eV for the minority spin, which add in squares. In these sums the two spins have 0.18 and 0.00 states per eV and atom. With one relaxation time, the current's spin polarisation is 100%, in favour of the majority spin.", "A plasma frequency under 0.2 eV may be mostly the k-mesh's noise.", "In this method it has few carriers, whose number rests on a slight overlap of the bands, so these figures are only rough.", "The remaining notes are on the crystal's structure and ground state.", "The magnetic order is undecided, since the lowest states are too close to rank with confidence."]}, "run_times": {"this_property": ["r²SCAN+rVV10 single point with band energies, 14 runs (11 atoms, 240 k-points, spin-polarised): from 27 s (bands at 72 k-points) to 4.5 min (bands at 705 k-points) on 16 vCPUs, summing to 32 min.", "BoltzTraP2, band interpolation and Boltzmann transport, 4 runs (11 atoms, 4 bands): from 3 s (72 irreducible k-points) to 6 s (1,208 irreducible k-points) on 4 vCPUs (Intel Xeon), summing to 15 s.", "BoltzTraP2, band interpolation and Boltzmann transport (11 atoms, 4 bands, 3,525 irreducible k-points): 28 s on 32 vCPUs (AMD EPYC).", "Together these used 8.7 vCPU-hours."]}}